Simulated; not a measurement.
{"title": "Ga(CH₃)₂* → GaCH₃* + CH₃*, at two bonded surface atoms (In–CH₃ and As–Ga(CH₃)₂) on InAs(110)", "sort": "decomposition of an adsorbed fragment", "process": "epitaxy on InAs from the vapour, or its doping, pretreatment or contamination", "equation": "Ga(CH₃)₂* → GaCH₃* + CH₃*", "surface": "InAs(110): unreconstructed, and the face of cleavage rather than the usual one of growth. It is clean but for the reacting site. The site is two bonded surface atoms (In and As), of which the first bears CH₃ and the second Ga(CH₃)₂. In the equation, * marks a group on the surface.", "series": [{"series": "decomposition of an adsorbed fragment, as the crystal changes (reaction: Ga(CH₃)₂* → GaCH₃* + CH₃*; face: (110); cover of the other sites: none; site: two bonded surface atoms; group's atom: the anion; other atom's group: CH₃)", "what_changes": "the crystal", "here": "InAs, at two bonded surface atoms (In–CH₃ and As–Ga(CH₃)₂)"}, {"series": "decomposition of an adsorbed fragment, as the reaction changes (crystal: InAs; face: (110); cover of the other sites: none; site: two bonded surface atoms; group's atom: the anion; other atom's group: CH₃)", "what_changes": "the reaction", "here": "Ga(CH₃)₂* → GaCH₃* + CH₃*, at two bonded surface atoms (In–CH₃ and As–Ga(CH₃)₂)"}], "method": {"slab": "The slab has 5 atomic layers, and was built at the bulk's r²SCAN+rVV10 lattice constants. Its lowest layer is held, as is the underside's ending of H. The top's reconstruction and cover were chosen, and weren't tested against others. For this record DFT relaxed all but the 24 held atoms of the slab's 85 (GaIn₃₀As₃₀C₃H₂₁), in a periodic cell of 12.90 by 12.17 Å at 90° (1.57 nm²) that is 27.5 Å high.", "dft": "Plane-wave PAW DFT in our DFT code, with a cutoff of 510 eV (around which the plane waves fade out), a 2×2 mesh of k-points shifted from Γ by 0.5 and 0.5 of a step, Gaussian smearing of 0.02 eV and a dipole correction. Structures were converged on r²SCAN+rVV10's own forces, to 0.03 eV/Å unless a doubt says otherwise, by our optimiser, in which a learned potential only chooses the next point. Each energy is then a single point with a search for lower electronic states, magnetic ones included. The values in HSE06-D3(BJ), rev-vdW-DF2, RPBE and ωB97M-V are such single points on r²SCAN+rVV10's structures, and not those methods' own minima or saddles. RPBE has no dispersion term, so can put a state that dispersion binds, as it does a large adsorbed molecule, far too high.", "search": "Paths were searched with the potential PET-MAD (PET-MAD-S 1.6, learned from r²SCAN without spin), with D3(BJ) added. From 14 choices of reacting atoms it relaxed 104 poses with the bonds half made, tried to climb from 17 of them to saddles, and drove the bonds from 10 other starts, and found 9 paths, repeats included. The choices were of these sorts: the group's CH₃ moves to a surface In atom that is bonded to its site, and its Ga atom bonds to a surface In atom that is bonded to its site; the group's CH₃ moves to a surface In atom that is bonded to its site, and its Ga atom bonds to a surface As atom that is two bonds from its site; the group's CH₃ moves to a surface As atom that is two bonds from its site, and its Ga atom bonds to a surface In atom that is bonded to its site; the group's CH₃ moves to a surface As atom that is two bonds from its site, and its Ga atom bonds to a surface As atom that is two bonds from its site; the group's CH₃ moves to a surface In atom that is three or more bonds from its site, and its Ga atom bonds to a surface In atom that is bonded to its site; the group's CH₃ moves to a surface In atom that is three or more bonds from its site, and its Ga atom bonds to a surface As atom that is two bonds from its site. 3 of the lowest paths were then tried in DFT. The record gives one that runs downhill from the gas if there is one, and otherwise the lowest, preferring those without side reactions. Each saddle has a negative curvature in DFT, and was followed down on both sides. A lower path, or another reaction altogether, may exist.", "zero_point_terms": "They are harmonic, from the vibrations of 15 atoms at and around the reacting bonds, with all the others held. Each is for r²SCAN+rVV10's own states, and needn't suit a method whose value is between others.", "warnings": "The optimiser's points go through the program's interface for dynamics, which can warn of a trajectory's energy whenever the search jumps to an unrelated structure. A real change of electronic state at a given structure shows against its single point, and is then listed as a doubt."}, "known_errors": ["This sort of step missed our check against measurements. Against a barrier that we estimated from the measured lifetime of SiH₃ on Si(001) and an assumed prefactor, with zero-point terms added and the lowest of our mechanisms, r²SCAN+rVV10 was 0.34 eV too low (36% of its size). On the same structures the error was 0.34 eV (37%) in HSE06-D3(BJ), 0.53 eV (56%) in rev-vdW-DF2, 0.40 eV (43%) in RPBE.", "In 94 random steps of this kind, a second search with two to four times the tries found a path more than 0.1 eV lower, or one with no barrier, in 6, where barriers averaged 1.0 eV. Six slower ones hadn't ended, and neither search can find a mechanism that wasn't among its routes.", "On our structures, mostly of non-metals, VASP's single points repeated 133 of r²SCAN+rVV10's barriers to 0.008 eV on average (1% of their mean size), and 159 reaction energies to 0.012 eV (1%). A finer k-mesh moved such values by under 0.01 eV on average (under 1%), and by 0.17 eV at most.", "Energies are electronic ones, extrapolated to no smearing, with no zero-point, thermal or entropy terms and no spin–orbit coupling. They hold for this slab and coverage, and the slab's size wasn't varied for this case."], "reacting_bonds": {"site_and_mechanism": "the group's CH₃ moves to a surface In atom that is bonded to its site, and its Ga atom bonds to a surface As atom that is two bonds from its site", "bonds_to_form": ["C82–In7", "Ga77–As6"], "bonds_to_break": ["Ga77–C82"]}, "outcome": "One saddle was found on the path.", "values": [{"quantity": "barrier", "definition": "The energy of the saddle less that of the surface before the step. The path itself starts 0.09 eV above the latter, and no barrier between those two was calculated.", "eV": {"r²SCAN+rVV10": 1.0, "HSE06-D3(BJ)": 1.07, "rev-vdW-DF2": 0.97, "RPBE": 0.82, "ωB97M-V": 1.19}, "agreement": "The slab's 4 methods with dispersion span 0.22 eV, or 22% of r²SCAN+rVV10's value.", "zero_point_term_to_add_eV": {"r²SCAN+rVV10": -0.02}}, {"quantity": "reverse barrier", "definition": "The energy of the saddle less that of the path's end.", "eV": {"r²SCAN+rVV10": 0.42, "HSE06-D3(BJ)": 0.46, "rev-vdW-DF2": 0.46, "RPBE": 0.35, "ωB97M-V": 0.46}, "agreement": "The slab's 4 methods with dispersion span 0.04 eV, or 10% of r²SCAN+rVV10's value.", "zero_point_term_to_add_eV": {"r²SCAN+rVV10": -0.02}}, {"quantity": "reaction energy", "definition": "The energy of the path's end less that of the surface before the step. It's negative where the step releases energy. The product is the minimum in which this path ends, and may not be the lowest.", "eV": {"r²SCAN+rVV10": 0.57, "HSE06-D3(BJ)": 0.6, "rev-vdW-DF2": 0.52, "RPBE": 0.47, "ωB97M-V": 0.73}, "agreement": "The slab's 4 methods with dispersion agree on the sign, and span 0.21 eV, or 37% of r²SCAN+rVV10's value. RPBE, without dispersion, has the same sign as r²SCAN+rVV10.", "zero_point_term_to_add_eV": {"r²SCAN+rVV10": 0.0}}, {"quantity": "reaction energy to the lowest product found", "definition": "The same equation's energy, to the lowest product of a separate search over sites and conformers, which a learned potential proposed and DFT relaxed. No path to that product was calculated. Its route or site, before it relaxed: the group's CH₃ moves to a surface In atom that is bonded to its site, and its Ga atom bonds to a surface As atom that is two bonds from its site. In it As6 is bonded to Ga77, In18, In9 and In7; In7 is bonded to C82, As4 and As6; Ga77 is bonded to C78, As19, As4 and As6; C82 is bonded to H84, H85, H83 and In7.", "eV": null, "withheld_because": ["In that product Ga has taken a top In atom's site and pushed that atom out, so it isn't the equation's."]}], "rate_constants": {"about": "log₁₀ of rates in s⁻¹ over one saddle at one site, by harmonic transition-state theory. Each takes its method's energies, and r²SCAN+rVV10's quantum vibrations of the atoms that the zero-point terms cover, with those under 50 cm⁻¹ raised to that. The spread is that of the methods with dispersion. It isn't the whole error, since tunnelling, other paths, anharmonic motion and the other atoms' entropy are left out. None is given where a barrier is too low for the theory, or from a molecule that the method binds by under 3kT. They haven't been checked against measurements, and aren't rates of growth or etching.", "tables": [{"of": "From the surface before the step over the saddle.", "rates": [{"celsius": 400, "log10_per_second": {"r²SCAN+rVV10": 5.5, "HSE06-D3(BJ)": 5.0, "rev-vdW-DF2": 5.6, "RPBE": 6.8, "ωB97M-V": 4.1}, "spread_in_decades": 1.5}, {"celsius": 550, "log10_per_second": {"r²SCAN+rVV10": 6.8, "HSE06-D3(BJ)": 6.4, "rev-vdW-DF2": 7.0, "RPBE": 7.9, "ωB97M-V": 5.7}, "spread_in_decades": 1.3}, {"celsius": 700, "log10_per_second": {"r²SCAN+rVV10": 7.8, "HSE06-D3(BJ)": 7.4, "rev-vdW-DF2": 7.9, "RPBE": 8.7, "ωB97M-V": 6.8}, "spread_in_decades": 1.1}]}, {"of": "Backwards from the path's end over the saddle.", "rates": [{"celsius": 400, "log10_per_second": {"r²SCAN+rVV10": 9.4, "HSE06-D3(BJ)": 9.1, "rev-vdW-DF2": 9.2, "RPBE": 10.0, "ωB97M-V": 9.2}, "spread_in_decades": 0.3}, {"celsius": 550, "log10_per_second": {"r²SCAN+rVV10": 10.0, "HSE06-D3(BJ)": 9.8, "rev-vdW-DF2": 9.8, "RPBE": 10.5, "ωB97M-V": 9.8}, "spread_in_decades": 0.2}, {"celsius": 700, "log10_per_second": {"r²SCAN+rVV10": 10.4, "HSE06-D3(BJ)": 10.2, "rev-vdW-DF2": 10.2, "RPBE": 10.8, "ωB97M-V": 10.2}, "spread_in_decades": 0.2}]}]}, "states": {"about": "All of these are r²SCAN+rVV10's, unless a key names another method. An atom's number is its place in the cell, and a bonded neighbour is any atom within about 1.3 times the sum of the covalent radii, which at a saddle can be a mere contact. Energies count from the surface before the step, with any arriving gas far away. An imaginary wavenumber is from DFT's curvature along a direction that the optimiser's model gave, so its size is a lower limit. A slab's gap and edges are those of the whole thin slab at its k-points, surface states and underside included, so they aren't the material's own. Those points omit Γ, so they can overstate even the slab's gap, and serve only to compare states. The dipole is the whole cell's, and is positive where its positive end is on top.", "in_order": [{"state": "the surface before the step", "is": "a minimum", "energy_eV": 0.0, "lengths_Å": {"C82–In7": 4.48, "Ga77–As6": 4.72, "Ga77–C82": 1.96}, "bonded_neighbours_Å": {"As6": "In7 2.57, In9 2.61, In18 2.67", "In7": "As6 2.57, As19 2.59, As4 2.62", "Ga77": "C82 1.96, C78 1.96, As4 2.40", "C82": "H85 1.09, H83 1.09, H84 1.09, Ga77 1.96"}, "bader_charges_e": {"As6": -0.68, "In7": 0.76, "Ga77": 1.13, "C82": -0.43}, "gap_eV": {"r²SCAN+rVV10": 1.84, "HSE06-D3(BJ)": 2.19}, "band_edges_from_the_vacuum_eV": {"r²SCAN+rVV10": {"highest_filled": -5.06, "lowest_empty": -3.22}, "HSE06-D3(BJ)": {"highest_filled": -5.24, "lowest_empty": -3.05}}, "dipole_e_Å": 0.37}, {"state": "the path's start", "is": "a minimum", "energy_eV": 0.09, "lengths_Å": {"C82–In7": 4.09, "Ga77–As6": 3.45, "Ga77–C82": 1.95}}, {"state": "the saddle", "is": "a saddle", "energy_eV": 1.0, "lengths_Å": {"C82–In7": 2.32, "Ga77–As6": 2.57, "Ga77–C82": 2.49}, "angles_deg": {"Ga77–C82–In7": 69, "C82–Ga77–As6": 90}, "imaginary_wavenumber_per_cm": 137, "bonded_neighbours_Å": {"As6": "Ga77 2.57, In18 2.63, In9 2.67, In7 2.69", "In7": "C82 2.32, As19 2.53, As6 2.69, As4 2.69, Ga77 2.72", "Ga77": "C78 1.95, C82 2.49, As4 2.47, As6 2.57, In7 2.72", "C82": "H85 1.09, H83 1.10, H84 1.10, In7 2.32, Ga77 2.49"}, "bader_charges_e": {"As6": -0.89, "In7": 0.87, "Ga77": 1.02, "C82": -0.48}, "gap_eV": {"r²SCAN+rVV10": 1.65, "HSE06-D3(BJ)": 2.0}, "dipole_e_Å": 0.42}, {"state": "the path's end", "is": "a minimum", "energy_eV": 0.57, "lengths_Å": {"C82–In7": 2.17, "Ga77–As6": 2.48, "Ga77–C82": 4.32}, "bonded_neighbours_Å": {"As6": "Ga77 2.48, In18 2.66, In9 2.68, In7 2.70", "In7": "C82 2.17, As19 2.57, As4 2.68, As6 2.70", "Ga77": "C78 1.96, As4 2.44, As6 2.48", "C82": "H85 1.09, H84 1.09, H83 1.09, In7 2.17"}, "bader_charges_e": {"As6": -0.89, "In7": 0.96, "Ga77": 0.94, "C82": -0.37}, "gap_eV": {"r²SCAN+rVV10": 1.58, "HSE06-D3(BJ)": 1.93}, "dipole_e_Å": 0.34}]}, "structures": {"about": "Positions in Å of the reacting groups and the atoms that hold them, with the vacuum along +z. The slab is periodic in its plane, so two bonded atoms may be printed a cell apart. The minima and saddles are r²SCAN+rVV10's.", "the path's start": "As4 15.05 4.52 15.98; As6 10.81 4.29 16.26; In7 12.79 5.71 15.40; In9 8.57 5.52 15.63; In18 10.76 2.94 13.95; As19 12.91 7.63 13.73; Ga77 13.80 3.55 17.82; C78 13.37 1.63 17.79; C82 13.49 4.76 19.32; H83 14.31 4.66 20.03; H84 13.44 5.80 19.00; H85 12.56 4.50 19.83", "the saddle": "As4 14.93 4.44 16.00; As6 10.95 4.41 16.00; In7 12.93 6.18 15.59; In9 8.54 5.53 15.72; In18 10.80 2.89 13.86; As19 12.93 7.76 13.62; Ga77 13.01 4.28 17.54; C78 12.81 3.70 19.39; C82 12.96 6.76 17.84; H83 13.70 6.41 18.57; H84 13.29 7.77 17.60; H85 11.98 6.83 18.31", "the path's end": "As4 14.82 4.39 16.09; As6 11.02 4.54 15.91; In7 13.01 6.36 15.93; In9 8.49 5.42 15.72; In18 10.80 2.95 13.79; As19 12.95 7.66 13.71; Ga77 12.86 3.16 16.85; C78 12.71 1.63 18.05; C82 12.86 7.37 17.85; H83 13.21 6.70 18.64; H84 13.47 8.27 17.85; H85 11.82 7.64 18.03"}, "run_times": ["relaxations with the learned potential PET-MAD and D3(BJ) (85 atoms): 120 s on 8 vCPUs (Intel Xeon).", "search for the step's paths with the learned potential PET-MAD and D3(BJ) (85 atoms): 1,179 s on 16 vCPUs (AMD EPYC).", "r²SCAN+rVV10 relaxation in our DFT code, with the learned potential PET-MAD choosing the steps, 2 runs (85 atoms): 101 to 222 s each on 16 vCPUs (AMD EPYC, Intel Xeon).", "r²SCAN+rVV10 single point in our DFT code, with a search for lower electronic states, 5 runs (85 atoms): 139 to 431 s each on 16 vCPUs (AMD EPYC, Intel Xeon, Intel Xeon 6975P-C).", "r²SCAN+rVV10 search for saddles and their ends in our DFT code, with the learned potential PET-MAD choosing the steps (85 atoms): 2,110 s on 16 vCPUs (AMD EPYC).", "rev-vdW-DF2 single point in our DFT code, with a search for lower electronic states, 2 runs (85 atoms): 122 to 196 s each on 16 vCPUs (AMD EPYC, AMD EPYC 9755).", "RPBE single point in our DFT code, with a search for lower electronic states, 2 runs (85 atoms): 100 to 130 s each on 16 vCPUs (AMD EPYC).", "HSE06-D3(BJ) single point in our DFT code, with a search for lower electronic states, 2 runs (85 atoms): 31 s each on one H100.", "ωB97M-V single point in our DFT code, with a search for lower electronic states, 2 runs (85 atoms): 83 to 91 s each on one H100.", "rev-vdW-DF2 single points on 2 structures in our DFT code, with a search for lower electronic states (85 atoms): 182 s on 16 vCPUs (AMD EPYC).", "RPBE single points on 2 structures in our DFT code, with a search for lower electronic states (85 atoms): 187 s on 16 vCPUs (AMD EPYC).", "HSE06-D3(BJ) single points on 2 structures in our DFT code, with a search for lower electronic states (85 atoms): 55 s on one H100.", "ωB97M-V single points on 2 structures in our DFT code, with a search for lower electronic states (85 atoms): 171 s on one H100.", "r²SCAN+rVV10 force constants by finite differences in our DFT code, 3 runs (85 atoms): 2,438 to 3,786 s each on 16 vCPUs (Intel Xeon).", "search for the lowest product with the learned potential PET-MAD and D3(BJ) (85 atoms): 369 s on 16 vCPUs (AMD EPYC)."]}